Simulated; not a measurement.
{"formula": "LaTa4O12", "space_group": "Im-3m", "property": "optical response and colour of a metal", "method": {"name": "r²SCAN", "program": "dft", "known_error": "In our tests on 21 metals, its reflectance near 633 nm missed the measured one by 4 percentage points in the median, but by 19 to 28 in copper, TiN and AuAl₂, and in an earlier test by 38 in VN."}, "notes": ["The spectrum is that of independent particles, without local fields or spin–orbit coupling. The free electrons' damping isn't calculated, but taken as 0.1 eV. The transitions between bands are smeared by 0.1 eV, and their lifetimes, which would smooth peaks and dips, are left out.", "A reflectance is a flat surface's at normal incidence, and the colour is that of its mirror reflection in daylight. They and ε are means over polarisations. The film is free-standing and has that mean ε, and the sunlight is AM1.5G. The sphere is far smaller than the wavelength, and a value for a range is a mean over photon energy.", "These are the figures of the magnetic order that is given, and can change much with that order. The plasma energy and colour can be far off if the moments are false. r²SCAN misplaces the f levels of La, so the transitions from or to them are unreliable.", "The remaining notes are on the crystal's structure and ground state.", "Without a U, r²SCAN can turn an insulating oxide or halide with moments into a metal.", "r²SCAN can give a metal moments that are too large, or that the real one lacks, and can choose the wrong order."], "caution": "Some of these results are doubtful; see the notes after them.", "structure": {"cell": {"a": 7.881}, "sites": [["La", "2a", 0, 0, 0], ["Ta", "8c", 0.25, 0.25, 0.25], ["O", "24h", 0, 0.2403, 0.2403]], "relaxed_in": "r²SCAN", "starting_structure": "a calculated one from the Alexandria database"}, "values": {"unscreened_plasma_energy_of_free_electrons_eV": null, "lowest_plasmon_eV": null, "interband_onset_eV": null, "reflectance_percent": {"450 nm": 15, "550 nm": 13, "633 nm": 12, "650 nm": 12}, "permittivity_at_633_nm": {"ε1": 4.4, "ε2": 0.21}, "interband_ε2": {"0.5 eV": 14, "0.75 eV": 2.4, "1 eV": 1.2, "1.25 eV": 0.79, "1.5 eV": 0.25, "2 eV": 0.23, "3 eV": 0.05, "5 eV": 4.5}, "colour_CIELAB": {"L*": 43, "a*": 1, "b*": -4, "C*": 4}, "sunlight_absorbed_by_an_opaque_piece_percent": 86, "daylight_through_a_10_nm_film_percent": 94, "absorption_of_a_small_sphere_in_water_um2_per_um3": {"400 to 700 nm": 0.55, "700 to 1350 nm": 2.1}, "mean_interband_ε2_from_800_to_2500_nm": 2.1}, "ground_state": {"method": "r²SCAN", "program": "dft", "energy_above_hull_meV_per_atom": 104, "magnetic_order": "ferromagnetic", "kind_of_order_is_decided_in_this_method": false}, "notes_on_the_results": {"notes": ["In this method it is a semimetal, whose few free carriers depend on how the Fermi level is smeared. Their plasma energy comes out about 0.5 eV, which is too rough to count as a value, and the plasmon gets none either.", "Up to 8 eV, the mean ε₂ of the transitions between bands has local peaks of 0.30 at 2.1 eV and 5.6 at 5.6 eV. It is already over 1 at 0.3 eV, the lowest energy that is looked at, so no onset is given. But it falls under 1 higher up. Counting only energies below 5 eV, it stays there longest from 1.12 eV, and that stretch ends at 3.65 eV.", "Between 0.5 and 5 eV, a small sphere of it in water absorbs with its most prominent peak at 0.64 eV, where its cross-section for each volume is 19 μm² per μm³ and ε is −2.7 + 3.4i. By 5 eV that cross-section has risen further, to 24. The sphere's plasmon needs ε₁ near −3.5 and a small ε₂.", "The remaining notes are on the crystal's structure and ground state.", "The magnetic order is undecided, since the lowest states are too close to rank with confidence."]}, "run_times": {"this_property": ["r²SCAN single point with independent-particle optics (17 atoms, 10×10×10 k-mesh, 108 empty bands, spin-polarised): 24 min on 16 vCPUs (AMD EPYC)."]}}